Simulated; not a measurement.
{"formula": "CsKIn2I8", "space_group": "R-3", "property": "spin–orbit splittings at the band edges", "method": {"name": "r²SCAN with spin–orbit coupling", "program": "dft", "known_error": "In our tests on 11 semiconductors with no atom heavier than tellurium, r²SCAN's split-off energies were typically 5% under the measured ones (in Carrier and Wei, arXiv:cond-mat/0403409), while its gaps are usually too narrow, and its spin splittings have had only one test against measurement (Sakano et al., arXiv:1205.3005)."}, "notes": ["The bands, and so the gap, were made self-consistent with spin–orbit coupling, with no atom moved.", "The crystal has an inversion, which with time reversal keeps every level twofold, so no band's spins are split.", "The remaining notes are on the crystal's structure and ground state.", "The gap of a halide in r²SCAN+rVV10 is typically 25 to 35% too narrow, by our tests.", "With spin–orbit coupling a gap in r²SCAN+rVV10 is usually too narrow, so it needn't be nearer the real one than the gap without."], "structure": {"cell": {"a": 7.728, "c": 32.198}, "sites": [["Cs", "3a", 0, 0, 0], ["K", "3b", 0, 0, 0.5], ["In", "6c", 0, 0, 0.2554], ["I", "6c", 0, 0, 0.3399], ["I", "18f", 0.0235, 0.3817, 0.5614]], "relaxed_in": "r²SCAN+rVV10", "starting_structure": "a calculated one from the Alexandria database"}, "values": {"r²SCAN_gap_without_the_coupling_eV": 2.94, "r²SCAN_gap_with_the_coupling_eV": 2.65, "valence_top_at": "Γ", "conduction_bottom_at": "Γ", "valence_spin_splitting_meV": 0, "valence_spin_splitting_coefficient_α_eV_Å": 0, "conduction_spin_splitting_meV": 0, "conduction_spin_splitting_coefficient_α_eV_Å": 0}, "ground_state": {"method": "r²SCAN+rVV10", "program": "dft", "energy_above_hull_meV_per_atom": 13, "magnetic_order": "none"}, "notes_on_the_results": {"notes": ["Without the coupling, neither edge is a threefold level that lies clear of the other bands, so no split-off energy is given."]}, "run_times": {"this_property": ["r²SCAN single point, 2 runs (12 atoms): 7 s (25 k-points) and 15 s (81 k-points) on 4 vCPUs (Intel Xeon).", "r²SCAN single point with band energies (12 atoms, 25 k-points, bands at 32 k-points): 12 s on 16 vCPUs (Intel Xeon).", "r²SCAN single point with band energies (12 atoms, 25 k-points, bands at 3 k-points): 12 s on 4 vCPUs (Intel Xeon).", "r²SCAN+SOC single point with band energies (12 atoms, 25 k-points, with a search for the band edges over many further k-points): 21 s on 16 vCPUs (Intel Xeon).", "Together these used 11 vCPU-minutes."]}}